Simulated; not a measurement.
{"formula": "AgVO3", "space_group": "P2_1/m", "property": "band gap", "method": {"name": "HSE06, without phonons or spin–orbit coupling, but for the values that name the coupling", "program": "dft", "known_error": "In our tests on 25 oxides of early transition metals to which it gave 2 to 4 eV, HSE06 missed the measured gap, mostly an edge of absorption, by 0.4 eV on average, and was usually too wide."}, "notes": ["HSE06's band edges were sought on its k-mesh, at points where the ground state's bands lie at or near their edges, and where its own levels pointed to a narrower gap. So a place that symmetry doesn't fix is usually taken from those bands, and is only rough.", "Coordinates of k are in the reciprocal axes of the conventional cell."], "structure": {"cell": {"a": 5.648, "b": 3.612, "c": 7.625, "beta": 107.59}, "sites": [["Ag", "2e", 0.1247, 0.25, 0.3479], ["V", "2e", 0.4479, 0.25, 0.8265], ["O", "2e", 0.1611, 0.25, 0.6776], ["O", "2e", 0.5315, 0.25, 0.0999], ["O", "2e", 0.6558, 0.25, 0.7124]], "relaxed_in": "r²SCAN", "starting_structure": "a calculated one from the Open Quantum Materials Database"}, "values": {"band_gap_eV": 2.9, "gap_type": "indirect", "valence_top_at": "zone-boundary point k = (0.5, 0, −0.5)", "conduction_bottom_at": "near k = (0, 0.44, 0)", "least_direct_gap_eV": 3.24, "least_direct_gap_at": "zone-boundary point k = (0.5, 0, 0)", "band_gap_with_spin_orbit_eV": 2.87}, "ground_state": {"method": "r²SCAN", "program": "dft", "energy_above_hull_meV_per_atom": 7, "band_gap_eV": 1.77, "magnetic_order": "none"}, "notes_on_the_results": {"notes": ["The gap with spin–orbit coupling is HSE06's, less the 0.03 eV that the coupling takes from the gap in r²SCAN on this structure.", "The remaining notes are on the crystal's structure and ground state.", "The crystal lies 7 meV per atom above another structure of this formula, one from the Materials Project in space group Cm."]}, "run_times": {"this_property": ["HSE06 single point with band energies (10 atoms, 72 k-points, bands at 9 k-points): 16 s on 16 vCPUs (AMD EPYC).", "r²SCAN+SOC single point with band energies (10 atoms, 72 k-points, with a search for the band edges over many further k-points): 10 s on 16 vCPUs (AMD EPYC).", "Together these used 6.9 vCPU-minutes.", "Of these, the runs added for a study of the band edges with spin–orbit coupling (methods run: r²SCAN+SOC) used 2.7 vCPU-minutes.", "A calculation may also rest on runs that weren't added for it."]}}